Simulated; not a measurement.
{"formula": "Ca3Ac2UAs6", "space_group": "C2/m", "property": "Bader charges", "method": {"name": "r²SCAN+rVV10, with Bader's analysis of the density", "program": "our DFT code", "known_error": "In our tests on over 100 crystals, our DFT code's and VASP's mean charges of an element differed by 0.01 e in the median, and by about 0.3 e at most, in perchlorates, where our DFT code's match a calculation with all the electrons."}, "notes": ["Sites are numbered by element in the order of the structure's list, and are given only where an element's atoms differ by 0.05 e or more.", "A Bader charge is not an oxidation state: in a salt it's usually smaller, and in an alloy it also counts how the atoms share the space.", "Our own script averages the atoms' charges, and gives any maximum of the density on a bond between two like atoms of a non-metal or metalloid to those atoms.", "The values leave out spin–orbit coupling.", "The remaining notes are on the crystal's structure and ground state.", "With spin–orbit coupling a gap in r²SCAN+rVV10 is usually too narrow, so it needn't be nearer the real one than the gap without."], "caution": "The crystal's structure or ground state is in some doubt; see the notes after the results.", "structure": {"cell": {"a": 7.546, "b": 13.041, "c": 7.318, "beta": 110.37}, "sites": [["Ca", "2a", 0, 0, 0], ["Ca", "4g", 0, 0.3298, 0], ["Ac", "4h", 0, 0.1664, 0.5], ["U", "2d", 0, 0.5, 0.5], ["As", "4i", 0.2819, 0, 0.7373], ["As", "8j", 0.2326, 0.3488, 0.7445]], "relaxed_in": "r²SCAN+rVV10", "starting_structure": "a calculated one from the Alexandria database"}, "values": {"mean_charges_e": {"Ca": 1.45, "Ac": 1.81, "U": 1.76, "As": -1.62}, "charges_of_unlike_sites_e": {"As1": -1.57, "As2": -1.64}, "mean_basin_volumes_Å3": {"Ca": 14.8, "Ac": 25.8, "U": 20.7, "As": 36.8}}, "ground_state": {"method": "r²SCAN+rVV10", "program": "our DFT code", "energy_above_hull_meV_per_atom": 84, "magnetic_order": "none"}, "notes_on_the_results": {"notes": ["The remaining notes are on the crystal's structure and ground state.", "At its size, the gap in r²SCAN+rVV10 is typically 20 to 40% too narrow, by our tests, and can be under half the real one."]}, "run_times": {"this_property": ["Our DFT code, r²SCAN+rVV10 single point with Bader charges (12 atoms, 5×5×5 k-mesh): 52 s on 16 vCPUs (Intel Xeon)."]}}